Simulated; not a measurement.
{"formula": "MgTe", "space_group": "P6_3mc", "property": "spin–orbit splittings at the band edges", "method": {"name": "r²SCAN with spin–orbit coupling", "program": "dft", "known_error": "In our tests on 11 semiconductors with no atom heavier than tellurium, r²SCAN's split-off energies were typically 5% under the measured ones (in Carrier and Wei, arXiv:cond-mat/0403409), while its gaps are usually too narrow, and its spin splittings have had only one test against measurement (Sakano et al., arXiv:1205.3005)."}, "notes": ["The bands, and so the gap, were made self-consistent with spin–orbit coupling, with no atom moved.", "The remaining notes are on the crystal's structure and ground state.", "The gap in r²SCAN+rVV10 is typically 20 to 30% too narrow, by our tests.", "With spin–orbit coupling a gap in r²SCAN+rVV10 is usually too narrow, so it needn't be nearer the real one than the gap without."], "structure": {"cell": {"a": 4.559, "c": 7.426}, "sites": [["Mg", "2b", "1/3", "2/3", 0], ["Te", "2b", "1/3", "2/3", 0.3762]], "relaxed_in": "r²SCAN+rVV10", "starting_structure": "a measured one from the Crystallography Open Database"}, "values": {"r²SCAN_gap_without_the_coupling_eV": 3.22, "r²SCAN_gap_with_the_coupling_eV": 2.96, "valence_top_at": "Γ", "conduction_bottom_at": "Γ", "valence_spin_splitting_meV": 1, "conduction_spin_splitting_meV": 0, "conduction_spin_splitting_coefficient_α_eV_Å": "under 0.05"}, "measured": ["Measured: band gap 3.49 eV (β, wurtzite, direct)."], "ground_state": {"method": "r²SCAN+rVV10", "program": "dft", "energy_above_hull_meV_per_atom": 0, "magnetic_order": "none"}, "notes_on_the_results": {"notes": ["Without the coupling, the valence edge at Γ has three levels within 2.3 meV. With it, the second pair of levels there lies under 1 meV lower than the first, and the third 518 meV lower. The closest fit to one threefold level has a split-off energy of 518 meV. That doesn't count as a value, since without the coupling another level lies 491 meV lower, and the coupling here may be strong enough to mingle the two.", "Without the coupling, the conduction edge isn't a threefold level that lies clear of the other bands, so it gets no split-off energy.", "Spins at the valence edge: the band's two branches lie within 1 meV of each other. At Γ the level is fourfold, or nearly, so no one Rashba coefficient describes it. In the directions that were tried, a step of 0.004 Å⁻¹ parts the two levels nearest the gap as an α of up to 0.07 eV Å would, which doesn't count.", "Spins at the conduction edge: the band's two branches lie within 1 meV of each other. Near Γ they have no splitting that is linear in k, or one with a coefficient under 0.05 eV Å."]}, "run_times": {"this_property": ["r²SCAN single point, 2 runs (4 atoms): 2 s (75 k-points) and 3 s (320 k-points) on 4 vCPUs (AMD EPYC).", "r²SCAN single point with band energies, 2 runs (4 atoms, 75 k-points): 2 s (bands at 3 k-points) and 5 s (bands at 60 k-points) on 4 vCPUs (AMD EPYC).", "r²SCAN+SOC single point with band energies (4 atoms, 75 k-points, with a search for the band edges): 12 s on 16 vCPUs (AMD EPYC).", "Together these used 4.0 vCPU-minutes."]}}